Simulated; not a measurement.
{"formula": "MoB2", "space_group": "P6/mmm", "property": "lattice thermal conductivity", "of": {"temperature_K": 300}, "method": {"name": "harmonic phonons by finite displacements in r²SCAN", "program": "Our DFT code for the forces and phonopy 4.13 for the interpolation, with our own scripts for the force constants and sums", "known_error": "In our tests of r²SCAN, 11 of 136 crystals with a measured structure had an imaginary mode, and in 7 crystals whose lowest mode was at 20i to 73i cm⁻¹, VASP's lay within 9 cm⁻¹ of it."}, "notes": ["The electrons are smeared by 0.15 eV, which weakens any anomaly that comes from the Fermi surface.", "In a metal an imaginary mode can depend on the functional: in our test on a compound without moments, one of about 70i cm⁻¹ in r²SCAN was a real 75 in PBEsol.", "The k-points can move a metal's low modes far: in our tests a denser mesh raised one by half in one metal, and made a large imaginary one real in another.", "Wavevectors q are in the reciprocal axes of the conventional cell.", "The remaining notes are on the crystal's structure and ground state.", "A real form can lie above another if it is made at high pressure or temperature. DFT can also misrank two forms, as r²SCAN puts rutile above anatase, and hcp Co above bcc."], "caution": "Some of these results are doubtful; see the notes after them.", "values": {"conductivity_W_per_m_K": null}, "structure": {"cell": {"a": 3.017, "c": 3.324}, "sites": [["Mo", "1a", 0, 0, 0], ["B", "2d", "1/3", "2/3", 0.5]], "relaxed_in": "r²SCAN", "starting_structure": "a calculated one from the Materials Project"}, "ground_state": {"method": "r²SCAN", "program": "our DFT code", "energy_above_hull_meV_per_atom": 178, "magnetic_order": "none"}, "notes_on_the_results": {"notes": ["No conductivity was calculated, since the Boltzmann equation needs every phonon to be real.", "The imaginary modes weren't calculated again with more k-points, although too few can make one where the bands are steep.", "There are imaginary modes at 7 of the 12 wavevectors that were calculated. The lowest calculated mode is 119i cm⁻¹ at q = (1/4, 1/4, 1/2). It has 98% of its kinetic energy on Mo, and moves the atoms mostly along c. Mo moves furthest. So the crystal, as calculated, would distort at 0 K, unless zero-point motion prevents it. Heat can make such a structure stable, which harmonic phonons can't show.", "The remaining notes are on the crystal's structure and ground state.", "The crystal lies 178 meV per atom above another structure of this formula, one from the Materials Project in space group R-3m."]}, "run_times": {"this_property": ["Our DFT code, r²SCAN single point (3 atoms, 20×20×20 k-mesh): 5 s on 4 vCPUs (AMD EPYC).", "Our DFT code, r²SCAN single point, 26 runs: from 11 s (6 atoms, 4,000 k-points) to 38 s (12 atoms, 2,000 k-points) on 16 vCPUs (AMD EPYC), summing to 12 min.", "phonopy, phonon spectrum and thermal properties from given force constants (3 atoms): 2 s on 4 vCPUs (AMD EPYC).", "phonopy, phonon density of states from given force constants (3 atoms): 2 s on 4 vCPUs (AMD EPYC).", "Together these used 3.1 vCPU-hours."]}}